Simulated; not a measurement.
{"formula": "C3H4BrCdN3S", "space_group": "P2_1/c", "property": "spin–orbit splittings at the band edges", "method": {"name": "r²SCAN with spin–orbit coupling", "program": "dft", "known_error": "In our tests on 11 semiconductors with no atom heavier than tellurium, r²SCAN's split-off energies were typically 5% under the measured ones (in Carrier and Wei, arXiv:cond-mat/0403409), while its gaps are usually too narrow, and its spin splittings have had only one test against measurement (Sakano et al., arXiv:1205.3005)."}, "notes": ["The bands, and so the gap, were made self-consistent with spin–orbit coupling, with no atom moved.", "The crystal has an inversion, which with time reversal keeps every level twofold, so no band's spins are split.", "Coordinates of k are in the reciprocal axes of the conventional cell.", "The remaining notes are on the crystal's structure and ground state.", "Another structure of this formula may hold other molecules, as an isomer does, and then isn't a form of the same compound.", "The gap in r²SCAN+rVV10 is typically 20 to 30% too narrow, by our tests."], "values": {"r²SCAN_gap_without_the_coupling_eV": 3.81, "r²SCAN_gap_with_the_coupling_eV": 3.81, "valence_top_at": "near k = (0.5, 0.08, 0)", "conduction_bottom_at": "near k = (0, 0.08, 0)", "valence_spin_splitting_meV": 0, "valence_spin_splitting_coefficient_α_eV_Å": 0, "conduction_spin_splitting_meV": 0, "conduction_spin_splitting_coefficient_α_eV_Å": 0}, "structure": {"cell": {"a": 11.546, "b": 6.899, "c": 9.78, "beta": 115.22}, "sites": [["Cd", "4e", 0.1191, 0.2422, 0.0263], ["C", "4e", 0.1489, 0.6736, 0.7095], ["C", "4e", 0.286, 0.5954, 0.2426], ["C", "4e", 0.3707, 0.6218, 0.9167], ["N", "4e", 0.0917, 0.6874, 0.1098], ["N", "4e", 0.1781, 0.5424, 0.1311], ["N", "4e", 0.2725, 0.7287, 0.7949], ["H", "4e", 0.3333, 0.4788, 0.9227], ["H", "4e", 0.3736, 0.5125, 0.2871], ["H", "4e", 0.3966, 0.6998, 1.0228], ["H", "4e", 0.4538, 0.6087, 0.8923], ["S", "4e", 0.0694, 0.032, 0.2209], ["Br", "4e", 0.3444, 0.1151, 0.0766]], "relaxed_in": "r²SCAN+rVV10", "starting_structure": "a measured one from the Crystallography Open Database"}, "ground_state": {"method": "r²SCAN+rVV10", "program": "dft", "energy_above_hull_meV_per_atom": 236, "magnetic_order": "none"}, "notes_on_the_results": {"notes": ["Without the coupling, neither edge is a threefold level that lies clear of the other bands, so no split-off energy is given.", "The remaining notes are on the crystal's structure and ground state.", "Its volume ends 6% smaller than in the measured structure from which it began. The calculation leaves out thermal and zero-point expansion.", "Another structure of this formula, in space group Pbcn, lies 6 meV per atom below the crystal."]}, "run_times": {"this_property": ["r²SCAN single point, 2 runs (52 atoms): 10 s (18 k-points) and 21 s (72 k-points) on 16 vCPUs (AMD EPYC).", "r²SCAN single point with band energies, 3 runs (52 atoms, 18 k-points): from 14 s (bands at 20 k-points) to 28 s (bands at 60 k-points) on 16 vCPUs (AMD EPYC), summing to 56 s.", "r²SCAN+SOC single point with band energies (52 atoms, 18 k-points, with a search for the band edges over many further k-points): 35 s on 16 vCPUs (AMD EPYC).", "Together these used 33 vCPU-minutes."]}}